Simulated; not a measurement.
{"formula": "Mg3Rh4As", "space_group": "I4/mmm", "property": "plasma frequency and Fermi velocity", "method": {"name": "r²SCAN", "program": "The DFT code and BoltzTraP2 26.3.1", "known_error": "In our tests on 28 metals, its plasma frequencies missed the measured ones by 13% in the median and were mostly too high, most of all in the magnets Fe and FeSn, at 1.7 and 2.6 times the measured."}, "notes": ["BoltzTraP2 interpolated the bands from 180 irreducible k-points. The sums over the Fermi surface are at 300 K, without spin–orbit coupling. The plasma frequency is Drude's, unscreened. All electrons are taken to have one mean free path λ, which isn't calculated. Correlations that make electrons heavier are left out."], "values": {"plasma_frequency_eV": 4.14, "rms_fermi_velocity_1e5_m_per_s": 6.74, "resistivity_times_mean_free_path_1e-16_ohm_m2": 21.5, "lowest_plasma_frequency_eV": 3.89, "highest_plasma_frequency_eV": 4.26, "resistivity_times_mean_free_path_along_best_axis_1e-16_ohm_m2": 20.2, "resistivity_times_mean_free_path_along_worst_axis_1e-16_ohm_m2": 24.8}, "structure": {"cell": {"a": 4.309, "c": 12.298}, "sites": [["Mg", "2a", 0, 0, 0], ["Mg", "4e", 0, 0, 0.2474], ["Rh", "8g", 0, 0.5, 0.1184], ["As", "2b", 0, 0, 0.5]], "relaxed_in": "r²SCAN", "starting_structure": "a calculated one from the Alexandria database"}, "ground_state": {"method": "r²SCAN", "program": "dft", "energy_above_hull_meV_per_atom": 3, "magnetic_order": "none"}, "notes_on_the_results": {"notes": ["The plasma frequency is 4.26 eV in the ab plane and 3.89 along c, with a root mean square of 4.14. On their own k-mesh, these sums have 0.21 states per eV and atom at the Fermi level.", "The resistivity times λ is 20.2 × 10⁻¹⁶ Ω m² in the ab plane and 24.8 along c, with a harmonic mean of 21.5."]}, "run_times": {"this_property": ["r²SCAN single point with band energies, 2 runs (8 atoms, 400 k-points): 14 s (bands at 87 k-points) and 19 s (bands at 180 k-points) on 4 vCPUs (AMD EPYC).", "r²SCAN single point with band energies (8 atoms, 400 k-points, bands at 320 k-points): 11 s on 16 vCPUs (AMD EPYC).", "BoltzTraP2, band interpolation and Boltzmann transport, 2 runs (8 atoms, 6 bands): 14 s (180 irreducible k-points) and 16 s (87 irreducible k-points) on 4 vCPUs (AMD EPYC).", "Together these used 7.1 vCPU-minutes."]}}